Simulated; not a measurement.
{"series": "The electrons' wind on dissolved Zn in conductors for wiring", "what_changes": "the conductor, and the jump where it has several", "about": "These values are gathered from the members' own records, and the series may have further members that aren't given here. A pair of members is compared in the methods that have both. The methods disagree on it if two put it in opposite orders, each by more than any stated margin, and it's otherwise too close to tell if one is within that margin. Signs are counted likewise. A percentage is null where the mean size is within the margin. Agreement between methods doesn't show that they're right.", "quantities": [{"quantity": "the wind's coefficient K, in µΩ·cm, for a current along the jump", "methods_and_checks": ["By our own script, with one relaxation time, on Hamiltonians from plane-wave PAW DFT, for a named jump into a vacancy in the bulk. K is the current's work over the whole jump, divided by the jump's length, the charge e and the current density. It's negative where the atom is pushed along the electrons' flow, towards the anode, and K over the metal's resistivity is the wind's part of this jump's effective charge Z*. The field's direct force isn't in it. An element's measured Z* combines all the jumps that carry it through the crystal, and a solute's also has the flow of vacancies around it. This method missed its lab check. Against 14 firmly measured effective charges times resistivities, nearly all in noble or simple metals, the main method had the wrong sign in 1 (sodium, whose cold cell distorted), and erred by a factor of 1.7 on average, with a wrong sign counted as tenfold. Against 14 less certain ones it had the wrong sign in 4, and the factor was 3.3. In transition metals its sign was wrong in 3 of 4. Most measurements include the direct force, and laboratories differ severalfold. We found none for Ru, Mo, Rh, Ir, W or a compound."], "members": [{"member": "Zn's jump of 2.53 Å along [0 0.5 0.5] in Cu", "r²SCAN": -70.0, "PBEsol": -63.0, "RPBE": -75.0, "LAK": -85.0}, {"member": "Zn's jump of 2.64 Å along [0.33 0.67 0.5] in Ru", "note": "With its copies this jump leads through the whole crystal. For a current along c, r²SCAN gives 52. For a current across c, r²SCAN gives 34. K's real sign may be the opposite, since this method often had the wrong sign against the few, uncertain measurements in transition metals.", "r²SCAN": 46.0, "PBEsol": 46.0, "RPBE": 47.0, "LAK": 46.0}, {"member": "Zn's jump of 2.69 Å along [0 0.5 0.5] in Rh", "note": "K's real sign may be the opposite, since this method often had the wrong sign against the few, uncertain measurements in transition metals.", "r²SCAN": 30.0, "PBEsol": 31.0, "RPBE": 31.0, "LAK": 29.0}, {"member": "Zn's jump of 2.70 Å along [1 1 0] in Ru", "note": "With its copies this jump leads only within layers. K's real sign may be the opposite, since this method often had the wrong sign against the few, uncertain measurements in transition metals.", "r²SCAN": 37.0, "PBEsol": 36.0, "RPBE": 38.0, "LAK": 38.0}, {"member": "Zn's jump of 2.72 Å along [0 0.5 0.5] in Ir", "note": "K's real sign may be the opposite, since this method often had the wrong sign against the few, uncertain measurements in transition metals.", "r²SCAN": 30.0, "PBEsol": 29.0, "RPBE": 30.0, "LAK": 29.0}, {"member": "Zn's jump of 2.73 Å along [0.5 0.5 0.5] in Mo", "note": "K's real sign may be the opposite, since this method often had the wrong sign against the few, uncertain measurements in transition metals.", "r²SCAN": 9.0, "PBEsol": 11.0, "RPBE": 11.0, "LAK": 6.0}, {"member": "Zn's jump of 2.86 Å along [0.5 0.5 0.5] in Ta", "note": "K's real sign may be the opposite, since this method often had the wrong sign against the few, uncertain measurements in transition metals.", "r²SCAN": 64.0, "PBEsol": 66.0, "RPBE": 65.0, "LAK": 47.0}, {"member": "Zn's jump of 2.74 Å along [0.5 0.5 0.5] in W", "note": "K's real sign may be the opposite, since this method often had the wrong sign against the few, uncertain measurements in transition metals.", "r²SCAN": -10.0, "PBEsol": 0.0, "RPBE": -4.0, "LAK": -23.0}, {"member": "Zn's jump of 2.83 Å along [0 0.5 0.5] in Al", "r²SCAN": -68.0, "PBEsol": -73.0, "RPBE": -73.0, "LAK": -61.0}, {"member": "Zn's jump of 2.86 Å along [0.5 0.5 0.5] in Nb", "note": "K's real sign may be the opposite, since this method often had the wrong sign against the few, uncertain measurements in transition metals.", "r²SCAN": 49.0, "PBEsol": 47.0, "RPBE": 51.0, "LAK": 55.0}, {"member": "Zn's jump of 2.58 Å along [0.5 0.5 0.5] in V"}, {"member": "Zn's jump of 2.77 Å along [0 0.5 0.5] in Pd"}, {"member": "Zn's jump of 2.79 Å along [0 0.5 0.5] in Pt"}, {"member": "Zn's jump of 2.90 Å along [0 0.5 0.5] in Ag", "r²SCAN": -178.0, "PBEsol": -146.0, "RPBE": -195.0, "LAK": -235.0}, {"member": "Zn's jump of 2.92 Å along [0 0.5 0.5] in Au", "r²SCAN": -79.0, "PBEsol": -65.0, "RPBE": -91.0, "LAK": -118.0}]}]}